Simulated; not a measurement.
{"formula": "MoRu3", "space_group": "P-6m2", "property": "Raman spectrum", "method": {"name": "harmonic modes at Γ, from force constants by perturbation theory in r²SCAN", "program": "The DFT code, with our own scripts for the modes and their symmetries", "known_error": "In our tests on 8 metals, half of 23 measured Raman lines were met within 2.1%, but three were 13 to 15% off."}, "notes": ["The lines' areas aren't calculated.", "The k-points can move a metal's low modes far: in our tests a denser mesh raised one by half in one metal, and made a large imaginary one real in another."], "caution": "Some of these results are doubtful; see the notes after them.", "values": {"lines_allowed_by_symmetry": 4, "strongest_line_cm-1": null, "strongest_line_percent_of_area": null, "strongest_line_efficiency_1e-9_per_cm_per_sr": null, "total_efficiency_1e-9_per_cm_per_sr": null, "lines": [{"frequency_cm-1": 99, "symmetry": "E″", "kinetic_energy_and_motion": "Ru 100%"}, {"frequency_cm-1": 106, "symmetry": "E′", "kinetic_energy_and_motion": "Mo 74%, Ru 26%"}, {"frequency_cm-1": 178, "symmetry": "E′", "kinetic_energy_and_motion": "Ru 98%"}, {"frequency_cm-1": 194, "symmetry": "A1′", "kinetic_energy_and_motion": "Ru 100%"}], "optical_modes_by_where_symmetry_allows_them": {"Raman": "A1′ + E″", "infrared": "2A2″", "Raman and infrared": "2E′"}}, "structure": {"cell": {"a": 2.729, "c": 8.698}, "sites": [["Mo", "1a", 0, 0, 0], ["Ru", "1b", 0, 0, 0.5], ["Ru", "2h", "1/3", "2/3", 0.2559]], "relaxed_in": "r²SCAN", "starting_structure": "an ordered model of a disordered alloy, made by putting other elements into a structure from the Materials Project or the Crystallography Open Database and relaxing it with the learned potential PET-OMat"}, "ground_state": {"method": "r²SCAN", "program": "dft", "energy_above_hull_meV_per_atom": 108, "magnetic_order": "none"}, "notes_on_the_results": {"notes": ["In r²SCAN the crystal has no gap, so any laser would be in resonance.", "A separate calculation of its harmonic spectrum, by frozen waves, found no imaginary mode at its own wavevectors.", "The remaining notes are on the crystal's structure and ground state.", "The crystal lies 108 meV per atom above another structure of this formula, one from the Materials Project in space group P6_3/mmc."]}, "run_times": {"this_property": ["r²SCAN DFPT Γ-point phonons with their ground state (4 atoms, 4,608 k-points): 4.8 min on 16 vCPUs (AMD EPYC)."]}}